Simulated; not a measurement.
{"formula": "Na2SnO3", "space_group": "C2/c", "property": "elastic stiffness", "method": {"name": "r²SCAN, from the stresses under strains of about 1% with the atoms relaxed, at 0 K", "program": "dft", "known_error": "In our tests of r²SCAN on semiconductors and insulators without moments, the bulk modulus was typically 6% from the measured one (167 crystals), and the shear modulus 4%, mostly too high (57)."}, "notes": ["The constants are the independent ones, in Voigt's notation, with x along a and y in the plane of a and b.", "The first three moduli are a polycrystal's, as Hill's means of Reuss's and Voigt's bounds, and they give the sound speeds and the Debye temperature. The hydrostatic bulk modulus is a single crystal's, in the limit of zero pressure. The minimum conductivity is Cahill's estimate of what vibrations alone would carry in the same solid fully disordered, at high temperature, and isn't the crystal's.", "An elastically stable crystal can still have unstable vibrations.", "The values leave out spin–orbit coupling.", "The remaining notes are on the crystal's structure and ground state.", "The gap in r²SCAN is typically 20 to 30% too narrow, by our tests."], "values": {"bulk_modulus_GPa": 94.1, "shear_modulus_GPa": 61.8, "young_modulus_GPa": 152, "poisson_ratio": 0.23, "elastically_stable": true, "elastic_constants_GPa": {"C11": 222, "C12": 68.5, "C13": 32.0, "C22": 220, "C23": 32.7, "C33": 159, "C44": 45.3, "C55": 44.1, "C66": 76.4, "C15": -0.4, "C25": 3.0, "C35": 1.2, "C46": 2.2}, "density_g_per_cm3": 4.9, "hydrostatic_bulk_modulus_GPa": 91.8, "bulk_modulus_bounds_GPa": [91.8, 96.3], "shear_modulus_bounds_GPa": [59.4, 64.3], "universal_anisotropy_index": 0.47, "bulk_over_shear_modulus": 1.52, "young_moduli_along_x_y_z_GPa": [197, 195, 152], "linear_compressibilities_along_x_y_z_per_TPa": [2.88, 2.89, 5.12], "longitudinal_sound_speed_km_per_s": 6.0, "transverse_sound_speed_km_per_s": 3.55, "mean_sound_speed_km_per_s": 3.93, "debye_temperature_K": 512, "minimum_lattice_thermal_conductivity_W_per_m_K": 1.4}, "structure": {"cell": {"a": 5.53, "b": 9.587, "c": 11.031, "beta": 99.8}, "sites": [["Na", "4c", 0.25, 0.25, 0], ["Na", "4e", 0, 0.5853, 0.25], ["Na", "8f", 0.2369, 0.4212, 0.4998], ["Sn", "4e", 0, 0.2511, 0.25], ["Sn", "4e", 0, 0.9184, 0.25], ["O", "8f", 0.0954, 0.0847, 0.1438], ["O", "8f", 0.1472, 0.4009, 0.1431], ["O", "8f", 0.1488, 0.2304, 0.6444]], "relaxed_in": "r²SCAN", "starting_structure": "a calculated one from the Materials Cloud three-dimensional crystals database, as copied in the data set Massive Atomic Diversity"}, "ground_state": {"method": "r²SCAN", "program": "dft", "energy_above_hull_meV_per_atom": 0, "magnetic_order": "none"}, "run_times": {"this_property": ["r²SCAN relaxation in a fixed cell for the elastic constants, 9 runs (24 atoms, 75 k-points): from 10 s (1 step) to 23 s (4 steps) on 16 vCPUs (AMD EPYC), summing to 2.4 min."]}}